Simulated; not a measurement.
{"formula": "KInUCl6", "space_group": "P-31c", "property": "band gap", "method": {"name": "HSE06, without phonons or spin–orbit coupling", "program": "dft", "known_error": "We have no test on such magnets, and in our tests on four magnetic dioxides of actinides HSE06 missed the measured gap by 0.3 eV on average."}, "notes": ["The least direct gap is taken within one spin.", "HSE06's band edges were sought on its k-mesh, at points where the ground state's bands lie at or near their edges, and where its own levels pointed to a narrower gap. So a place that symmetry doesn't fix is usually taken from those bands, and is only rough.", "Spin–orbit coupling, which is left out, splits a partly filled f shell, and may change this gap markedly.", "Coordinates of k are in the reciprocal axes of the conventional cell.", "The remaining notes are on the crystal's structure and ground state.", "The ground state's moments on uranium are the spins alone, without the orbital moments that spin–orbit coupling brings. The real moments on uranium, and their order, may be quite different, or they may vanish.", "r²SCAN+U can choose the wrong magnetic order, or give one to a crystal that really has none."], "caution": "Some of these results are doubtful; see the notes after them.", "structure": {"cell": {"a": 7.706, "c": 12.214}, "sites": [["K", "2b", 0, 0, 0], ["In", "2c", "1/3", "2/3", 0.25], ["U", "2d", "2/3", "1/3", 0.25], ["Cl", "12i", 0.0514, 0.3849, 0.6271]], "relaxed_in": "r²SCAN+U (U = 1 eV on uranium)", "starting_structure": "a calculated one from the Alexandria database"}, "values": {"band_gap_eV": 2.93, "gap_type": "indirect, but nearly direct", "valence_top_at": "Γ", "conduction_bottom_at": "near k = (0.33, 0.33, 0.06)", "least_direct_gap_eV": 2.94, "least_direct_gap_at": "Γ", "band_gap_with_spin_orbit_eV": null, "sizes_of_the_largest_moments_within_atomic_spheres_μB": {"U": 1.88}}, "ground_state": {"method": "r²SCAN+U", "program": "dft", "energy_above_hull_meV_per_atom": 73, "band_gap_eV": 1.67, "band_gap_with_spin_orbit_eV": 1.43, "magnetic_order": "ferromagnetic", "kind_of_order_is_decided_in_this_method": false}, "notes_on_the_results": {"notes": ["Both edges belong to the majority spin.", "HSE06's state is the lower of two that were found with the d or f orbitals filled differently, by 91 meV per atom.", "HSE06 with spin–orbit coupling isn't set up here for magnets. The change that the coupling makes in r²SCAN+U would leave a gap of 2.69 eV, but what it does to this partly filled shell there needn't hold in HSE06.", "The remaining notes are on the crystal's structure and ground state.", "The magnetic order is undecided, since the lowest states are too close to rank with confidence. The spins lie 7.6 Å or more apart and hardly couple, so they would be paramagnetic at all but the lowest temperatures."]}, "run_times": {"this_property": ["HSE06 single point with band energies (18 atoms, 18 k-points, bands at 3 k-points, spin-polarised): 14 min on 16 vCPUs (Intel Xeon).", "HSE06 single point with band energies (18 atoms, 18 k-points, bands at 3 k-points, spin-polarised): 3.2 min on 32 vCPUs (Intel Xeon).", "PBEsol+U single point, 2 runs (18 atoms, 2×2×2 k-mesh, spin-polarised): 12 to 19 s each on 4 vCPUs (Intel Xeon).", "PBEsol+U search for the lowest filling of the orbitals (18 atoms, 2×2×2 k-mesh, spin-polarised, light settings): 3.2 min on 4 vCPUs (Intel Xeon).", "Together these used 5.8 vCPU-hours."]}}